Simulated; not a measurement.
{"formula": "CaNi2O4", "space_group": "I4_1/amd", "property": "refractive index and optical absorption", "method": {"name": "r²SCAN+U by independent particles, moved to HSE06's gap, without excitons, local fields, phonons or spin–orbit coupling", "program": "dft", "known_error": "We have no test on magnets, and in our tests on 54 other crystals with direct gaps over 1.2 eV, it missed the refractive index measured below the gap by 3% on average."}, "notes": ["HSE06 can hold up moments and open a false gap in a compound that is really a metal, as many with one d electron or a mixed valence are.", "The onsets share the error of HSE06's gap. In our tests on 44 magnetic insulators of 3d metals, HSE06 missed the measured gap, mostly an edge of absorption, by 0.7 eV on average, and was usually too wide.", "Coordinates of k are in the reciprocal axes of the conventional cell.", "The remaining notes are on the crystal's structure and ground state.", "In our tests on oxides, the gap in r²SCAN with a U missed measured ones by 0.5 eV on average, and was about as often too wide as too narrow.", "r²SCAN+U can choose the wrong magnetic order, or give one to a crystal that really has none.", "With a U, an order of the d orbitals can distort a crystal far more than it really does."], "caution": "Some of these results are doubtful; see the notes after them.", "structure": {"origin_choice": 2, "cell": {"a": 5.695, "c": 9.748}, "sites": [["Ca", "4a", 0, 0.75, 0.125], ["Ni", "8d", 0, 0, 0.5], ["O", "16h", 0, 0.0327, 0.2747]], "relaxed_in": "r²SCAN+U (U = 2.4 eV on Ni)", "starting_structure": "a calculated one from the Materials Project"}, "values": {"refractive_index_at_long_wavelengths": 2.35, "electronic_permittivity": 5.51, "refractive_index_at_589_nm": 2.61, "refractive_index_at_589_nm_by_polarisation": {"across c": 2.7, "along c": 2.42}, "birefringence_at_long_wavelengths": 0.298, "birefringence_at_589_nm": 0.283, "abbe_number": null, "onset_of_direct_absorption_at_1_per_μm_eV": 2.41, "onset_above_band_gap_eV": 0.42, "onset_of_direct_absorption_at_10_per_μm_eV": 2.59, "direct_absorption_at_589_nm_per_μm": 0, "efficiency_of_an_ideal_solar_cell_0.5_μm_thick_by_direct_absorption_percent": 11.2}, "ground_state": {"method": "r²SCAN+U", "program": "dft", "energy_above_hull_meV_per_atom": 99, "magnetic_order": "ferromagnetic"}, "notes_on_the_results": {"notes": ["Every transition is moved up by 1.52 eV, which makes the least direct gap 2.41 eV, as in HSE06. The band gap in HSE06 is 1.99 eV, and without phonons nothing is absorbed between the two.", "The transition across r²SCAN+U's least direct gap, at a point near k = (0.5, 0.41, 0.46), is weak: its Kane energy 2|p|²/m is 0.02 eV, as a mean over polarisations. The first transition at that point whose mean Kane energy is 1 eV or more lies 2.02 eV higher.", "The polarisations' onsets lie close together: their spread, from where one reaches 1 per μm to where all do, is 0.02 eV.", "Up to 9 eV, the mean ε₂, smoothed by 0.1 eV, has peaks of 3.1 at 2.8 eV, 6.5 at 3.9 eV, 5.9 at 4.9 eV and 5.4 at 5.9 eV.", "The mean index rises by 0.4162 from 656 to 486 nm, for an Abbe number of 3.9, which doesn't count, since the crystal absorbs at or near those wavelengths.", "Sunlight (AM1.5G) offers 14.8 mA/cm² above the band gap of 1.99 eV, of which a film 500 nm thick on a mirror, with no reflection at its front, absorbs 7.3 by direct transitions. With only the radiative loss of a perfect absorber with that gap, a film's efficiency would be 11.2%. With so indirect a gap a real film also absorbs with a phonon's help, as silicon does, and could be far more efficient. That is as uncertain as the absorption near the edge.", "The shift exceeds the gap that it corrects, so the strength of the absorption near the edge is uncertain. Where that absorption is strong, the index is uncertain too, even at long wavelengths. In a magnet one shift for all transitions is crude, and those within an ion's own shell, which colour many such crystals, are missing.", "The remaining notes are on the crystal's structure and ground state.", "The crystal's relaxation moved far from the starting structure.", "The crystal's relaxation began in space group Fd-3m with 14 atoms in the primitive cell, and didn't keep that symmetry.", "Another structure of this formula, one from the Materials Project in space group Pnma, lies 90 meV per atom below the crystal.", "The gap depends on the magnetic order: on the k-points of the final runs in r²SCAN+U, an order with opposed spins at +3.0 meV per Ni has a gap about 0.4 eV wider than the given order's."]}, "run_times": {"this_property": ["HSE06 single point with band energies (14 atoms, 75 k-points, bands at 4 k-points, spin-polarised): 61 s on 16 vCPUs (Intel Xeon).", "r²SCAN+U single point with independent-particle optics (14 atoms, 256 k-points, 140 bands, k·p interpolation between the k-points, spin-polarised): 2.7 min on 4 vCPUs (Intel Xeon).", "r²SCAN+U single point with independent-particle optics (14 atoms, 256 k-points, 1 k-point for the optics, 48 empty bands, spin-polarised): 78 s on 4 vCPUs (Intel Xeon).", "Together these used 32 vCPU-minutes."]}}